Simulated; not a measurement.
{"formula": "Ta9VO25", "space_group": "I-4", "property": "point defect", "of": {"defect": "interstitial Ta"}, "method": {"name": "HSE06 supercell at one k-point, with the atoms held where r²SCAN left them after a search in PBEsol, and corrected for its size", "program": "VASP 6.6.1, with our DFT code for the band gap and the permittivities, and pydefect 0.10.1 for the correction", "known_error": "This sort of defect wasn't checked systematically, but donors' levels deeper than 0.1 eV were 0.3 eV from measured ones on average, and anion vacancies' 0.5 eV."}, "notes": ["Charges from +5 to +1 were calculated, in a supercell of 105 atoms whose images lie 11.5 Å apart. There, at one mean-value k-point, away from Γ, VASP relaxed five defect structures with PBEsol, and then, with r²SCAN, the best at each charge that the defect held. A relaxation stops, often at its first step in the second functional, once it is predicted to gain under 4 meV more in the first or 8 meV in the second, and that gain is counted. One that runs out of steps may have up to 50 meV left. The size correction (after Kumagai and Oba) uses a static permittivity of 35 to 55 by axis.", "Each charge's spin was chosen in PBEsol, at a k-point that splits degenerate levels, so a higher one may be the true one. Only its likeliest places were calculated, so a lower one may have been missed. Only the nearest neighbours are listed, so longer bonds may be left out.", "In such a compound of Ta and V, HSE06's gap may be too wide as well as too narrow, and the levels' depths err with it.", "The remaining notes are on the crystal's structure and ground state.", "In our tests on thirteen oxides of pentavalent V, the gap in r²SCAN was from 13% narrower than the measured one to 30% wider, and more often wider."], "caution": "Some of these results are doubtful; see the notes after them.", "structure": {"cell": {"a": 15.734, "c": 3.828}, "sites": [["Ta", "2a", 0, 0, 0], ["Ta", "8g", 0.1033, 0.2201, 0.9984], ["Ta", "8g", 0.1184, 0.6764, 0.997], ["V", "2c", 0, 0.5, 0.25], ["O", "2b", 0, 0, 0.5], ["O", "8g", 0.0114, 0.7211, 0.9954], ["O", "8g", 0.052, 0.1157, 0], ["O", "8g", 0.0563, 0.4275, 0.4885], ["O", "8g", 0.1128, 0.2524, 0.4975], ["O", "8g", 0.1475, 0.6585, 0.5024], ["O", "8g", 0.1767, 0.7833, 0.0066]], "relaxed_in": "r²SCAN", "starting_structure": "a calculated one from the Materials Project"}, "values": {"host_band_gap_eV": 4.05, "stable_charges": null, "transition_levels": [{"charges": "+5/+4", "above_valence_band_eV": 3.22, "below_conduction_band_eV": 0.83}, {"charges": "+4/+3", "above_valence_band_eV": null, "below_conduction_band_eV": null}, {"charges": "+3/+2", "above_valence_band_eV": null, "below_conduction_band_eV": null}, {"charges": "+2/+1", "above_valence_band_eV": null, "below_conduction_band_eV": null}, {"charges": "+1/0", "above_valence_band_eV": null, "below_conduction_band_eV": null}]}, "ground_state": {"method": "r²SCAN", "program": "our DFT code", "energy_above_hull_meV_per_atom": 0, "magnetic_order": "none"}, "notes_on_the_results": {"notes": ["VASP then ran HSE06 on two of the defect's structures and on the perfect cell, with the atoms held. Those are the states that were stable in r²SCAN or might become so, and the hybrid hasn't tested any other charge. The valence-band top is the perfect cell's highest level, moved by r²SCAN's step from its k-point to the true top, and the gap of 4.0 eV is HSE06's by our DFT code. These values leave out spin–orbit coupling, which hardly changes the ground state's gap.", "As the Fermi level rises through the gap, the defect's charge seems to go from +5 to +4, then +3, then +2, then +1, then 0. (+5/+4) lies 3.22 eV above the valence-band top and 0.83 eV below the conduction-band bottom. (+4/+3) isn't settled: at a charge of +3, a further electron may well be held like the one before it, but this method can't show by how much. (+3/+2) isn't settled: at a charge of +3, a further electron may well be held like the one before it, but this method can't show by how much. (+2/+1) isn't settled: at a charge of +2, a further electron may well be held like the one before it, but this method can't show by how much. (+1/0) isn't settled: at a charge of +1, a further electron may well be held like the one before it, but this method can't show by how much. It isn't known whether the defect can turn negative.", "Counting from the valence-band top, the study from r²SCAN's energies, in the same gap, has (+5/+4) at 3.18 eV; (+4/+3) not settled; (+3/+2) not settled; (+2/+1) not settled; (+1/0) not settled. That study's energy at a charge of +4 isn't plain r²SCAN's, whose self-interaction tends to spread a carrier. The trapped electron's energy is taken from its orbital, as calculated in the same structure without that carrier. Not all of that study's levels are settled.", "At a charge of +4, with one unpaired electron and 85% of the atoms' spin on one V, it has 7 O at 2.05 to 2.19 Å, and 4 O atoms have moved 0.7 to 0.8 Å towards it. At a charge of +5, it has 7 O at 2.05 to 2.18 Å, and 4 O atoms have moved 0.7 to 0.8 Å towards it.", "At a charge of +4, HSE06 leaves a force of 0.9 eV/Å, net of any in the perfect cell, on an atom, so that state might gain up to some tenths of an eV by relaxing. With self-interaction taken out, the study in r²SCAN traps an electron 0.86 eV from the conduction-band bottom, at a charge of +4. Methods can differ by half an eV or more on such a carrier, even on one structure.", "Where Ta has a partly filled d or f shell, its levels are less sure, since its structures and spins are r²SCAN's, and a hybrid too can misplace such a shell. At a charge of +5 the correction for the cell's size is 1.6 eV. It takes the charge as a point, and hasn't been tested here at so high a charge, so what rests on that state is less sure than usual."]}, "run_times": {"this_property": ["Our DFT code, r²SCAN single point (35 atoms, 24 k-points): 26 s on 4 vCPUs (AMD EPYC).", "Our DFT code, HSE06 single point with band energies (35 atoms, 24 k-points, bands at 3 k-points): 5.2 min on 16 vCPUs (AMD EPYC).", "Our DFT code, r²SCAN single point with band energies (35 atoms, 40 k-points, bands at 4 k-points): 15 s on 16 vCPUs (AMD EPYC).", "Our DFT code, r²SCAN DFPT Γ-point phonons, permittivity and Born charges with their ground state (35 atoms, 24 k-points, further k-points of its own for the field's response): 2.6 min on 16 vCPUs (AMD EPYC).", "Our DFT code, r²SCAN DFPT Γ-point phonons with their ground state (35 atoms, 80 k-points): 4.8 min on 16 vCPUs (AMD EPYC).", "pydefect, finite-size charge corrections, 16 runs: 2 to 7 s each on 4 vCPUs, summing to 58 s.", "Its runs, timed or not, include those on the perfect crystal, and the semilocal search for the defect's structures."]}}